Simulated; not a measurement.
{"formula": "Rb", "space_group": "Im-3m", "property": "the elastic constants, and the bulk, shear and Young's moduli", "method": {"name": "small strains, starting from the crystal as relaxed in vdW-DF2", "program": "VASP 6.6.1", "run_in": "vdW-DF2", "as_run": ["VASP strained the relaxed crystal, in vdW-DF2."], "by_quantity": ["elastic constant C₁₁, elastic constant C₁₂, elastic constant C₁₃, elastic constant C₃₃, elastic constant C₄₄, elastic constant C₆₆: vdW-DF2; from a calculation that gave no moduli"], "in_general": "The cell is strained slightly along each independent direction, its atoms are relaxed, and the elastic constants are read from the stresses, in the ground state's own method and magnetic order. The moduli are Hill's means for a dense polycrystal at 0 K. They say how a perfect crystal gives at first, and nothing of when it yields or breaks. Our DFT code, VASP or ABINIT gives the forces and stresses, and our own scripts fit the constants to them. Outside our DFT code they also relax the atoms, and they correct VASP's stress for its cutoff."}, "notes": ["VASP strained the relaxed crystal, in vdW-DF2."], "caution": "Some of these results are doubtful; see the notes after them.", "structure": {"cell": {"a": 5.542}, "sites": [["Rb", "2a", 0, 0, 0]], "relaxed_in": "vdW-DF2", "starting_structure": "a measured one from the Crystallography Open Database"}, "values": {"bulk_modulus_in_GPa": null, "shear_modulus_in_GPa": null, "Young's_modulus_in_GPa": null}, "notes_on_the_results": {"notes": ["Elastic constants in GPa (atoms relaxed under strains of about 2%): C₁₁ = 3.3, C₁₂ = 3.1, C₄₄ = 1.9.", "Hill's mean would give a bulk modulus of 3.2 GPa and a shear modulus of 0.7 GPa. Those may be far off, and don't count as results, since a strain in the proportions ε₁ = ε₂ = −0.5, ε₃ = 1 costs too little to tell whether the crystal is mechanically stable."]}, "run_times": {"this_calculation": ["The learned potential PET-OMat, finite-difference Hessian to precondition DFT's relaxation, 2 runs (1 atom): 1 s each on 4 vCPUs (Intel Xeon).", "VASP, vdW-DF2 relaxation in a fixed cell for the elastic constants, 2 runs (1 atom, 17×17×17 k-mesh, 1 step): 3.0 min each on 16 vCPUs (AMD EPYC).", "Together these used 95 vCPU-minutes."]}}